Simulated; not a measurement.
{"formula": "GdHBrCl", "space_group": "P-6m2", "property": "relaxed structure and formation energy", "method": {"name": "r²SCAN+rVV10", "program": "dft", "known_error": "On layered crystals in our tests, it missed measured formation enthalpies by 0.08 eV per atom and volumes by 1.9% on average. Its competing phases and elements may have used any of our builds. Put on one zero, their energies agreed within 0.13 meV per atom in nine of ten, but about one magnetic run in fifty ended in another state."}, "notes": ["A learned potential took the relaxation's first steps, and DFT finished it. No distortion of lower symmetry was looked for, except any that an order of spins or orbitals brings, so the crystal may be unstable against one.", "The hull is built from a list of measured and predicted phases of these elements, in the same method. Most of those were relaxed by a learned potential and then loosely by DFT, which in a few left the potential's cell as it was.", "The formation energy leaves out zero-point energy, which matters with so much hydrogen.", "A label such as Gd1 counts that element's sites, in the structure's order.", "Our list of phases has no other structure of this formula, so none was compared.", "Its gap is called direct or indirect in the zone of the magnetic cell, which is twice as large as the crystal's primitive cell and folds its bands.", "The gap of a halide in r²SCAN+rVV10 is typically 25 to 35% too narrow, by our tests.", "r²SCAN+rVV10 can choose the wrong magnetic order, or give one to a crystal that really has none."], "structure": {"cell": {"a": 3.823, "c": 13.455}, "sites": [["Gd", "1a", 0, 0, 0], ["Gd", "1b", 0, 0, 0.5], ["H", "1c", "1/3", "2/3", 0], ["H", "1f", "2/3", "1/3", 0.5], ["Br", "2h", "1/3", "2/3", 0.3564], ["Cl", "2i", "2/3", "1/3", 0.1297]], "relaxed_in": "r²SCAN+rVV10", "before_relaxation": {"source": "a calculated one from the Open Quantum Materials Database", "space_group": "P-6m2", "cell": {"a": 3.839, "c": 14.433}, "sites": [["Gd", "1a", 0, 0, 0], ["Gd", "1b", 0, 0, 0.5], ["H", "1c", "1/3", "2/3", 0], ["H", "1f", "2/3", "1/3", 0.5], ["Br", "2h", "1/3", "2/3", 0.3659], ["Cl", "2i", "2/3", "1/3", 0.1212]]}}, "values": {"formation_energy_eV_per_atom": -1.91, "energy_above_hull_meV_per_atom": 1, "cohesive_energy_eV_per_atom": 4.26, "band_gap_eV": 3.32, "gap_is_direct": false, "least_direct_gap_eV": 3.38, "density_g_per_cm3": 5.34, "volume_Å3_per_atom": 21.29, "magnetic_order": "antiferromagnetic", "kind_of_order_is_decided_in_this_method": true, "net_moment_μB_per_formula_unit": 0.0, "dimensions_of_bonding": 2, "is_polar": false, "nearest_neighbours_Å": {"Gd–H": 2.21, "Gd–Cl": 2.81, "Gd–Br": 2.93}, "neighbours": {"Gd1": "3 H at 2.21 Å and 6 Cl at 2.81 Å", "Gd2": "3 H at 2.21 Å and 6 Br at 2.93 Å", "H1": "3 Gd at 2.21 Å", "H2": "3 Gd at 2.21 Å", "Br": "3 Gd at 2.93 Å", "Cl": "3 Gd at 2.81 Å"}, "shortest_distances_of_other_pairs_Å": {"Gd–Gd": 3.82}, "lowest_mixture_of_other_formulas": [{"formula": "GdHBr2", "space_group": "P6_3/mmc", "share_of_atoms": 0.5, "formation_energy_eV_per_atom": -1.738, "structure_is_by_analogy": true}, {"formula": "GdHCl2", "space_group": "P6_3/mmc", "share_of_atoms": 0.5, "formation_energy_eV_per_atom": -2.084, "structure_is_from": "OQMD"}], "energy_above_that_mixture_meV_per_atom": 1}, "notes_on_the_results": {"notes": ["Through its 3 H and 6 Cl, Gd1 shares faces with 6 Gd. Through its 3 H and 6 Br, Gd2 shares faces with 6 Gd.", "The strongest bonds, judged by their lengths, form layers, and the shortest contact between those is Br–Cl at 3.77 Å.", "The formation energy is relative to ferromagnetic hcp Gd, H₂ molecules, solid Br₂ and Cl₂ molecules."]}, "run_times": {"relaxation_and_ground_state": ["The learned potential PET-OMat, first guess at the structure, which DFT may not use (8 atoms): 9 s on 4 vCPUs (AMD EPYC).", "r²SCAN+rVV10 single point, 10 runs (spin-polarised): from 15 s (8 atoms, 50 k-points, light settings) to 46 s (16 atoms, 36 k-points, light settings) on 4 vCPUs (Intel Xeon), summing to 3.7 min.", "r²SCAN+rVV10 single point, 6 runs (spin-polarised, light settings): from 3 s (16 atoms, 36 k-points) to 18 s (16 atoms, 64 k-points) on 16 vCPUs, summing to 63 s.", "r²SCAN+rVV10 relaxation, 2 runs (8 atoms, 72 k-points, spin-polarised): 25 s (2 steps) and 48 s (7 steps) on 4 vCPUs (Intel Xeon).", "r²SCAN+rVV10 relaxation, 6 runs (spin-polarised): from 11 s (16 atoms, 24 k-points, 2 steps) to 1.8 min (32 atoms, 108 k-points, 2 steps) on 16 vCPUs, summing to 3.2 min.", "r²SCAN+rVV10 single point with band energies, 4 runs (16 atoms, 216 k-points, spin-polarised): from 23 s (bands at 16 k-points) to 44 s (bands at 57 k-points) on 16 vCPUs (Intel Xeon), summing to 2.0 min.", "Together these used 2.0 vCPU-hours."]}}